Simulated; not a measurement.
{"pair": "Cu–Ag", "atomic_numbers": [29, 47], "series": ["Short-range repulsion between Cu and another atom", "Short-range repulsion between Ag and another atom"], "about": "The energy of two neutral atoms as they're pushed together, over that of the separate atoms in the same method. It sets how an ion scatters and slows in plasma etching, sputtering and implantation. Each value is that of the lowest electronic state found with the nuclei at rest. A real collision can be too fast to stay in that state, and can eject electrons, and in a solid the neighbours change the last few eV.", "method": "All-electron calculations in PySCF, spin-unrestricted, with scalar relativity (spin-free X2C), Gaussian nuclei, density fitting and no spin–orbit coupling. The basis is Dyall's uncontracted all-electron triple-zeta one, to which we added even-tempered diffuse functions, and d and f functions in its gaps. It has no counterpoise correction. Of the functionals, r²SCAN is the main one, and only ωB97M-V has a term for dispersion.", "search": "At each distance r²SCAN searched the spins and the numbers of filled σ, π, δ and φ orbitals, in the like double-zeta basis, with real orbitals and the symmetry C2v. It moved one electron at a time, tried the neighbouring distances' configurations and orbitals, and tried opposite spins on the two atoms. The other methods ranked up to twelve of its configurations within 2 eV of its lowest, in that basis. Its own lowest few and each of theirs were then run in the triple-zeta basis, where each method gives its lowest. They all start from r²SCAN's orbitals, so they can miss a state that it puts higher or lacks, as where Hartree–Fock would part the two spins further, or slide into another of the same symmetry. No solution's stability was tested, so one may be a saddle point, and too high. For each free atom, up to eight within 2 eV were run in every method. A d-block atom was also run from every high-spin filling of its s and d orbitals, and of their hybrids. Under about 100 eV, Hartree–Fock then made a like search of its own for the pair, and gives the lower of its two results. MP2 and CCSD(T) weren't run on that search's states.", "correlated_methods": "CCSD(T) is unrestricted MP2 in the triple-zeta basis, plus the difference between CCSD(T) and MP2 in the double-zeta one, without its highest empty orbitals. For the pair it's the lowest over the configurations that are lowest in r²SCAN, ωB97M-V or MP2. A run with an amplitude over 0.6 has broken down, and isn't counted, for the pair or for an atom. CCSD(T) also needs the same Hartree–Fock determinant in both bases. So under 100 eV it isn't given where a jump in the difference between their MP2 correlation energies suggests otherwise, as at about 0.2% of points. MP2 and CCSD(T) correlate the outer 22 of the 76 electrons, and are given only at distances where a gap still lies between those and the rest. In MP2 tests of four heavy pairs that freeze shallow shells, that raised the repulsion by up to 4% at 20 to 110 eV, and by up to 16% at a few eV.", "formulas": "ZBL, Kr–C and Molière aren't calculations of this pair. They're the general screened Coulomb formulas that simulators of sputtering and implantation use, with the last two on Firsov's screening length, as in SDTrimSP's manual (Mutzke et al., report IPP 2019-02).", "numerical_checks": "A sample of 89 pairs was searched again, about twice as widely. Atoms with open d shells are the hardest to search, and there is one such atom in 39 of those pairs, and two in 14. Of the sample's 1845 distances, the second search was over 0.05 eV lower at 5 (at worst by 0.08 eV, for Mg–La at 2.2 Å, or 4% of its energy of 2.11 eV), and the first at 4 (at worst by 0.12 eV, for Br–Zr at 2 Å, or 7.1% of its energy of -1.67 eV). At 24 test geometries of 12 pairs, a much finer grid, exact integrals on the same density, and dropping fewer nearly dependent functions each moved r²SCAN's repulsion by at most 0.004 eV, and at most 0.7%.", "lab_check": "This sort of pair hasn't been checked against measurements, which we have only for pairs of noble gases. Pairs of noble gases missed our check against 26 curves of 14 pairs, which were fitted to the scattering of fast beams between 1954 and 1974, and mostly come from one review (Leonas, Sov. Phys. Usp. 15, 266 (1973)). At the middles of those curves, from 0.4 to 78 eV, r²SCAN's closest approach is off by a mean 5.4% (the mark was 5%, the signed mean is +3.7% and the worst 13%), CCSD(T)'s by 5.4% and the ZBL formula's by 9.7%. In its changes between pairs, of a mean 0.61 Å, r²SCAN is off by 21% (the mark was a third), with the right sign in 219 of the 222 over 0.1 Å.", "free_atoms_in_r²SCAN": {"Cu": {"spin": 1, "highest_filled_level_eV": -4.91}, "Ag": {"spin": 1, "highest_filled_level_eV": -4.94}}, "energies_eV": [{"distance_Å": 0.3, "r²SCAN": 8565.3, "LDA": 8546.3, "PBE0": 8561.2, "ωB97M-V": 8565.7, "Hartree–Fock": 8570.9, "ZBL": 8710.2, "Kr–C": 8439.6, "Molière": 8861.8}, {"distance_Å": 0.35, "r²SCAN": 5752.0, "LDA": 5736.1, "PBE0": 5748.4, "ωB97M-V": 5752.3, "Hartree–Fock": 5755.6, "ZBL": 5860.4, "Kr–C": 5686.0, "Molière": 6232.4}, {"distance_Å": 0.4, "r²SCAN": 3994.1, "LDA": 3980.8, "PBE0": 3991.4, "ωB97M-V": 3994.8, "Hartree–Fock": 3997.2, "ZBL": 4079.5, "Kr–C": 3953.6, "Molière": 4522.7}, {"distance_Å": 0.45, "r²SCAN": 2877.0, "LDA": 2866.2, "PBE0": 2875.5, "ωB97M-V": 2878.5, "Hartree–Fock": 2881.5, "ZBL": 2918.4, "Kr–C": 2819.7, "Molière": 3356.5}, {"distance_Å": 0.5, "r²SCAN": 2082.9, "LDA": 2074.0, "PBE0": 2081.5, "ωB97M-V": 2083.7, "Hartree–Fock": 2086.3, "ZBL": 2134.7, "Kr–C": 2053.9, "Molière": 2532.5}, {"distance_Å": 0.6, "r²SCAN": 1086.3, "LDA": 1080.7, "PBE0": 1085.7, "ωB97M-V": 1087.2, "Hartree–Fock": 1087.3, "ZBL": 1203.3, "Kr–C": 1146.5, "Molière": 1492.9}, {"distance_Å": 0.7, "r²SCAN": 608.6, "LDA": 604.7, "PBE0": 608.5, "ωB97M-V": 609.6, "Hartree–Fock": 609.7, "ZBL": 714.8, "Kr–C": 674.5, "Molière": 908.7}, {"distance_Å": 0.8, "r²SCAN": 364.9, "LDA": 361.8, "PBE0": 365.1, "ωB97M-V": 365.9, "Hartree–Fock": 367.0, "ZBL": 441.4, "Kr–C": 412.5, "Molière": 565.4}, {"distance_Å": 0.9, "r²SCAN": 227.8, "LDA": 225.2, "PBE0": 228.3, "ωB97M-V": 228.8, "Hartree–Fock": 230.5, "MP2": 229.5, "CCSD(T)": 229.3, "ZBL": 281.0, "Kr–C": 259.8, "Molière": 357.6}, {"distance_Å": 1.0, "r²SCAN": 144.3, "LDA": 142.1, "PBE0": 145.0, "ωB97M-V": 145.4, "Hartree–Fock": 147.2, "MP2": 145.8, "CCSD(T)": 145.7, "ZBL": 183.4, "Kr–C": 167.2, "Molière": 229.0}, {"distance_Å": 1.1, "r²SCAN": 91.62, "LDA": 89.63, "PBE0": 92.57, "ωB97M-V": 92.89, "Hartree–Fock": 95.13, "MP2": 93.11, "CCSD(T)": 92.98, "ZBL": 122.3, "Kr–C": 109.4, "Molière": 148.2}, {"distance_Å": 1.2, "r²SCAN": 57.84, "LDA": 56.09, "PBE0": 58.93, "ωB97M-V": 59.28, "Hartree–Fock": 61.92, "MP2": 58.49, "CCSD(T)": 59.09, "ZBL": 83.13, "Kr–C": 72.49, "Molière": 96.66}, {"distance_Å": 1.3, "r²SCAN": 36.09, "LDA": 34.57, "PBE0": 37.09, "ωB97M-V": 37.44, "Hartree–Fock": 39.82, "MP2": 36.41, "CCSD(T)": 37.0, "ZBL": 57.49, "Kr–C": 48.52, "Molière": 63.5}, {"distance_Å": 1.4, "r²SCAN": 22.12, "LDA": 20.78, "PBE0": 22.97, "ωB97M-V": 23.25, "Hartree–Fock": 25.73, "MP2": 22.36, "CCSD(T)": 22.79, "ZBL": 40.39, "Kr–C": 32.74, "Molière": 41.97}, {"distance_Å": 1.5, "r²SCAN": 13.14, "LDA": 11.96, "PBE0": 13.88, "ωB97M-V": 14.07, "Hartree–Fock": 16.47, "MP2": 13.29, "CCSD(T)": 13.65, "ZBL": 28.79, "Kr–C": 22.24, "Molière": 27.88}, {"distance_Å": 1.6, "r²SCAN": 7.369, "LDA": 6.314, "PBE0": 8.019, "ωB97M-V": 8.141, "Hartree–Fock": 10.42, "MP2": 7.475, "CCSD(T)": 7.795, "ZBL": 20.8, "Kr–C": 15.18, "Molière": 18.6}, {"distance_Å": 1.8, "r²SCAN": 1.313, "LDA": 0.45, "PBE0": 1.831, "ωB97M-V": 1.836, "Hartree–Fock": 3.966, "MP2": 1.376, "CCSD(T)": 1.64, "ZBL": 11.24, "Kr–C": 7.171, "Molière": 8.374}, {"distance_Å": 2.0, "r²SCAN": -1.058, "LDA": -1.783, "PBE0": -0.649, "ωB97M-V": -0.722, "Hartree–Fock": 1.261, "MP2": -1.011, "CCSD(T)": -0.801, "ZBL": 6.321, "Kr–C": 3.433, "Molière": 3.817}, {"distance_Å": 2.2, "r²SCAN": -1.844, "LDA": -2.467, "PBE0": -1.529, "ωB97M-V": -1.648, "Hartree–Fock": 0.169, "MP2": -1.794, "CCSD(T)": -1.644, "ZBL": 3.666, "Kr–C": 1.661, "Molière": 1.758}], "closest_approach": {"about": "The turning point of a head-on collision with that energy in the centre-of-mass frame, by interpolating each method's energies.", "values": [{"energy_eV": 1, "distance_Å": {"r²SCAN": 1.818, "LDA": 1.77, "PBE0": 1.849, "ωB97M-V": 1.848, "Hartree–Fock": 2.031, "MP2": 1.822, "CCSD(T)": 1.837, "ZBL": 2.713, "Kr–C": 2.341, "Molière": 2.347}, "formulas'_errors_in_%_of_r²SCAN's_distance": {"ZBL": 49.2, "Kr–C": 28.8, "Molière": 29.1}, "of_the_methods_but_Hartree–Fock": {"spread_in_%_of_r²SCAN's_distance": 4.3, "against_ZBL": "all stop the atoms closer together"}}, {"energy_eV": 3, "distance_Å": {"r²SCAN": 1.723, "LDA": 1.689, "PBE0": 1.745, "ωB97M-V": 1.746, "Hartree–Fock": 1.854, "MP2": 1.726, "CCSD(T)": 1.737, "ZBL": 2.276, "Kr–C": 2.037, "Molière": 2.062}, "formulas'_errors_in_%_of_r²SCAN's_distance": {"ZBL": 32.1, "Kr–C": 18.2, "Molière": 19.7}, "of_the_methods_but_Hartree–Fock": {"spread_in_%_of_r²SCAN's_distance": 3.3, "against_ZBL": "all stop the atoms closer together"}}, {"energy_eV": 10, "distance_Å": {"r²SCAN": 1.549, "LDA": 1.53, "PBE0": 1.561, "ωB97M-V": 1.564, "Hartree–Fock": 1.609, "MP2": 1.551, "CCSD(T)": 1.557, "ZBL": 1.84, "Kr–C": 1.711, "Molière": 1.755}, "formulas'_errors_in_%_of_r²SCAN's_distance": {"ZBL": 18.8, "Kr–C": 10.5, "Molière": 13.3}, "of_the_methods_but_Hartree–Fock": {"spread_in_%_of_r²SCAN's_distance": 2.2, "against_ZBL": "all stop the atoms closer together"}}, {"energy_eV": 30, "distance_Å": {"r²SCAN": 1.338, "LDA": 1.328, "PBE0": 1.345, "ωB97M-V": 1.347, "Hartree–Fock": 1.365, "MP2": 1.34, "CCSD(T)": 1.344, "ZBL": 1.488, "Kr–C": 1.422, "Molière": 1.482}, "formulas'_errors_in_%_of_r²SCAN's_distance": {"ZBL": 11.2, "Kr–C": 6.3, "Molière": 10.7}, "of_the_methods_but_Hartree–Fock": {"spread_in_%_of_r²SCAN's_distance": 1.4, "against_ZBL": "all stop the atoms closer together"}}, {"energy_eV": 100, "distance_Å": {"r²SCAN": 1.081, "LDA": 1.076, "PBE0": 1.083, "ωB97M-V": 1.084, "Hartree–Fock": 1.088, "MP2": 1.084, "CCSD(T)": 1.084, "ZBL": 1.152, "Kr–C": 1.122, "Molière": 1.192}, "formulas'_errors_in_%_of_r²SCAN's_distance": {"ZBL": 6.5, "Kr–C": 3.8, "Molière": 10.3}, "of_the_methods_but_Hartree–Fock": {"spread_in_%_of_r²SCAN's_distance": 0.7, "against_ZBL": "all stop the atoms closer together"}}, {"energy_eV": 300, "distance_Å": {"r²SCAN": 0.841, "LDA": 0.839, "PBE0": 0.841, "ωB97M-V": 0.842, "Hartree–Fock": 0.843, "ZBL": 0.885, "Kr–C": 0.868, "Molière": 0.939}, "formulas'_errors_in_%_of_r²SCAN's_distance": {"ZBL": 5.3, "Kr–C": 3.3, "Molière": 11.7}, "of_the_methods_but_Hartree–Fock": {"spread_in_%_of_r²SCAN's_distance": 0.3, "against_ZBL": "all stop the atoms closer together"}}, {"energy_eV": 1000, "distance_Å": {"r²SCAN": 0.614, "LDA": 0.613, "PBE0": 0.614, "ωB97M-V": 0.614, "Hartree–Fock": 0.614, "ZBL": 0.635, "Kr–C": 0.625, "Molière": 0.68}, "formulas'_errors_in_%_of_r²SCAN's_distance": {"ZBL": 3.4, "Kr–C": 1.8, "Molière": 10.9}, "of_the_methods_but_Hartree–Fock": {"spread_in_%_of_r²SCAN's_distance": 0.2, "against_ZBL": "all stop the atoms closer together"}}, {"energy_eV": 3000, "distance_Å": {"r²SCAN": 0.4435, "LDA": 0.443, "PBE0": 0.4435, "ωB97M-V": 0.4436, "Hartree–Fock": 0.4438, "ZBL": 0.4457, "Kr–C": 0.4406, "Molière": 0.4696}, "formulas'_errors_in_%_of_r²SCAN's_distance": {"ZBL": 0.5, "Kr–C": -0.7, "Molière": 5.9}, "of_the_methods_but_Hartree–Fock": {"spread_in_%_of_r²SCAN's_distance": 0.1, "against_ZBL": "all stop the atoms closer together"}}]}, "momentum_transfer_cross_section": {"about": "The classical scattering integral of 1 − cos θ over the impact area, at that energy in the centre-of-mass frame, by our own quadrature. A calculated curve counts only where it's positive, so the pair's attraction is left out. The nuclear stopping is the energy that the moving atom loses to one at rest, integrated over the impact area, and so is that area times half its loss in a head-on collision. It's for the elements' mean masses, and leaves out electronic stopping.", "values": [{"energy_eV": 100, "area_Å²": {"r²SCAN": 4.24, "LDA": 4.2, "PBE0": 4.26, "ωB97M-V": 4.27, "Hartree–Fock": 4.31, "MP2": 4.25, "CCSD(T)": 4.26, "ZBL": 4.86, "Kr–C": 4.58, "Molière": 5.1}, "formulas'_errors_in_%_of_r²SCAN's_area": {"ZBL": 14.8, "Kr–C": 8.1, "Molière": 20.3}, "nuclear_stopping": {"Cu on Ag": {"energy_in_the_laboratory_eV": 159, "eV_Å²": {"r²SCAN": 314.0, "ZBL": 360.0}}, "Ag on Cu": {"energy_in_the_laboratory_eV": 270, "eV_Å²": {"r²SCAN": 533.0, "ZBL": 612.0}}}}, {"energy_eV": 300, "area_Å²": {"r²SCAN": 2.67, "LDA": 2.65, "PBE0": 2.67, "ωB97M-V": 2.67, "Hartree–Fock": 2.68, "ZBL": 2.94, "Kr–C": 2.83, "Molière": 3.27}, "formulas'_errors_in_%_of_r²SCAN's_area": {"ZBL": 10.4, "Kr–C": 6.1, "Molière": 22.5}, "nuclear_stopping": {"Cu on Ag": {"energy_in_the_laboratory_eV": 477, "eV_Å²": {"r²SCAN": 593.0, "ZBL": 655.0}}, "Ag on Cu": {"energy_in_the_laboratory_eV": 809, "eV_Å²": {"r²SCAN": 1010.0, "ZBL": 1110.0}}}}, {"energy_eV": 1000, "area_Å²": {"r²SCAN": 1.45, "LDA": 1.44, "PBE0": 1.45, "ωB97M-V": 1.45, "Hartree–Fock": 1.45, "ZBL": 1.57, "Kr–C": 1.52, "Molière": 1.81}, "formulas'_errors_in_%_of_r²SCAN's_area": {"ZBL": 8.6, "Kr–C": 5.2, "Molière": 24.8}, "nuclear_stopping": {"Cu on Ag": {"energy_in_the_laboratory_eV": 1589, "eV_Å²": {"r²SCAN": 1070.0, "ZBL": 1170.0}}, "Ag on Cu": {"energy_in_the_laboratory_eV": 2697, "eV_Å²": {"r²SCAN": 1820.0, "ZBL": 1980.0}}}}, {"energy_eV": 3000, "area_Å²": {"r²SCAN": 0.788, "LDA": 0.786, "PBE0": 0.787, "ωB97M-V": 0.788, "Hartree–Fock": 0.788, "ZBL": 0.81, "Kr–C": 0.79, "Molière": 0.922}, "formulas'_errors_in_%_of_r²SCAN's_area": {"ZBL": 2.8, "Kr–C": 0.3, "Molière": 17.0}, "nuclear_stopping": {"Cu on Ag": {"energy_in_the_laboratory_eV": 4767, "eV_Å²": {"r²SCAN": 1750.0, "ZBL": 1800.0}}, "Ag on Cu": {"energy_in_the_laboratory_eV": 8092, "eV_Å²": {"r²SCAN": 2970.0, "ZBL": 3060.0}}}}]}, "electronic_states": {"about": "In r²SCAN. The screening is the energy as a share of the bare nuclei's repulsion. The spin is the excess of electrons with one spin over those with the other, or 2S. Where S² is well over S(S + 1), the determinant mixes several spin states, and its spin needn't be the true ground state's. Other methods' spins are given where their lowest configuration's differs. A dipole is positive if the second atom's end is. The next configuration's energy is over the lowest's, and is given only where one that was run lies within 1 eV. It has to differ in its numbers of σ, π, δ or φ electrons, or of doubly filled orbitals.", "values": [{"distance_Å": 0.3, "screening": 0.131, "electrons": "30 σ, 32 π, 12 δ, 2 φ", "spin": 0, "S²": 1.0, "highest_filled_level_eV": -5.07, "dipole_D": 0.32, "spin_in_other_methods": {"LDA": 2, "PBE0": 2, "ωB97M-V": 2, "Hartree–Fock": 2}, "next_configuration_eV": 0.97, "starts_tried": 14}, {"distance_Å": 0.35, "screening": 0.103, "electrons": "30 σ, 34 π, 12 δ", "spin": 2, "S²": 2.01, "highest_filled_level_eV": -5.73, "dipole_D": 0.15, "starts_tried": 12}, {"distance_Å": 0.4, "screening": 0.0814, "electrons": "30 σ, 34 π, 12 δ", "spin": 2, "S²": 2.02, "highest_filled_level_eV": -5.76, "dipole_D": 1.12, "next_configuration_eV": 0.57, "starts_tried": 14}, {"distance_Å": 0.45, "screening": 0.066, "electrons": "30 σ, 34 π, 12 δ", "spin": 2, "S²": 2.12, "highest_filled_level_eV": -5.85, "dipole_D": 2.07, "starts_tried": 15}, {"distance_Å": 0.5, "screening": 0.0531, "electrons": "32 σ, 32 π, 12 δ", "spin": 0, "S²": 0.0, "highest_filled_level_eV": -5.09, "dipole_D": -0.36, "next_configuration_eV": 0.49, "starts_tried": 9}, {"distance_Å": 0.6, "screening": 0.0332, "electrons": "32 σ, 32 π, 12 δ", "spin": 0, "S²": 0.0, "highest_filled_level_eV": -5.04, "dipole_D": 0.51, "starts_tried": 8}, {"distance_Å": 0.7, "screening": 0.0217, "electrons": "32 σ, 32 π, 12 δ", "spin": 0, "S²": 0.0, "highest_filled_level_eV": -5.1, "dipole_D": 0.84, "starts_tried": 7}, {"distance_Å": 0.8, "screening": 0.0149, "electrons": "32 σ, 32 π, 12 δ", "spin": 0, "S²": 0.0, "highest_filled_level_eV": -5.02, "dipole_D": 1.11, "next_configuration_eV": 0.75, "starts_tried": 7}, {"distance_Å": 0.9, "screening": 0.0104, "electrons": "32 σ, 32 π, 12 δ", "spin": 0, "S²": 0.0, "highest_filled_level_eV": -4.79, "dipole_D": 1.1, "spin_in_other_methods": {"Hartree–Fock": 2}, "next_configuration_eV": 0.09, "starts_tried": 11}, {"distance_Å": 1.0, "screening": 0.00735, "electrons": "31 σ, 33 π, 12 δ", "spin": 2, "S²": 2.01, "highest_filled_level_eV": -4.51, "dipole_D": 0.59, "spin_in_other_methods": {"LDA": 0, "ωB97M-V": 0, "MP2": 0, "CCSD(T)": 0}, "next_configuration_eV": 0.09, "starts_tried": 14}, {"distance_Å": 1.1, "screening": 0.00514, "electrons": "32 σ, 32 π, 12 δ", "spin": 0, "S²": 0.0, "highest_filled_level_eV": -4.39, "dipole_D": 0.26, "spin_in_other_methods": {"Hartree–Fock": 2}, "next_configuration_eV": 0.27, "starts_tried": 13}, {"distance_Å": 1.2, "screening": 0.00354, "electrons": "32 σ, 32 π, 12 δ", "spin": 0, "S²": 0.0, "highest_filled_level_eV": -4.16, "dipole_D": -0.21, "next_configuration_eV": 0.77, "starts_tried": 13}, {"distance_Å": 1.3, "screening": 0.00239, "electrons": "32 σ, 32 π, 12 δ", "spin": 0, "S²": 0.0, "highest_filled_level_eV": -4.0, "dipole_D": -0.29, "spin_in_other_methods": {"Hartree–Fock": 2}, "next_configuration_eV": 0.82, "starts_tried": 13}, {"distance_Å": 1.4, "screening": 0.00158, "electrons": "32 σ, 32 π, 12 δ", "spin": 0, "S²": 0.0, "highest_filled_level_eV": -4.02, "dipole_D": -0.18, "spin_in_other_methods": {"Hartree–Fock": 2}, "starts_tried": 13}, {"distance_Å": 1.5, "screening": 0.001, "electrons": "32 σ, 32 π, 12 δ", "spin": 0, "S²": 0.0, "highest_filled_level_eV": -4.15, "dipole_D": -0.03, "starts_tried": 14}, {"distance_Å": 1.6, "screening": 0.000601, "electrons": "32 σ, 32 π, 12 δ", "spin": 0, "S²": 0.0, "highest_filled_level_eV": -4.33, "dipole_D": 0.09, "starts_tried": 14}, {"distance_Å": 1.8, "screening": 0.00012, "electrons": "32 σ, 32 π, 12 δ", "spin": 0, "S²": 0.0, "highest_filled_level_eV": -4.68, "dipole_D": 0.25, "starts_tried": 14}, {"distance_Å": 2.0, "screening": -0.000108, "electrons": "32 σ, 32 π, 12 δ", "spin": 0, "S²": 0.0, "highest_filled_level_eV": -4.89, "dipole_D": 0.33, "starts_tried": 14}, {"distance_Å": 2.2, "screening": -0.000207, "electrons": "32 σ, 32 π, 12 δ", "spin": 0, "S²": 0.0, "highest_filled_level_eV": -4.92, "dipole_D": 0.4, "starts_tried": 12}]}, "convergence_with_the_basis": [{"distance_Å": 0.45, "r²SCAN_eV": {"double_zeta": 2924.3, "triple_zeta": 2877.0, "quadruple_zeta": 2869.2}, "triple_over_quadruple_in_%": 0.3}, {"distance_Å": 0.8, "r²SCAN_eV": {"double_zeta": 371.1, "triple_zeta": 364.9, "quadruple_zeta": 363.9}, "triple_over_quadruple_in_%": 0.3}, {"distance_Å": 1.3, "r²SCAN_eV": {"double_zeta": 36.53, "triple_zeta": 36.09, "quadruple_zeta": 35.99}, "triple_over_quadruple_in_%": 0.3}, {"distance_Å": 1.8, "r²SCAN_eV": {"double_zeta": 1.348, "triple_zeta": 1.313, "quadruple_zeta": 1.302}, "triple_over_quadruple_in_%": 0.9}], "against_VASP": {"about": "How close VASP's PAW files can come. These are other runs than those above: r²SCAN without spin and with Fermi smearing of 0.3 eV, for the pair and its atoms, so that both codes treat spin and occupations alike. The values are free energies. VASP had its PBE-made files, a cubic box of 11 Å and the stated cutoff. Its error is against PySCF with all electrons, and includes those of its frozen cores, its overlapping spheres, its cutoff and its box, and that of PySCF's basis. The box's reached 3.5% in tests with Cs, at 3 eV. VASP's error is given as a percentage only where the all-electron repulsion is over 3 eV. A null is a run that didn't converge or finish, as VASP's may not where its spheres overlap far.", "values": [{"distance_Å": 1.0, "all_electrons_eV": 144.1, "VASP_eV": {"Cu and Ag at 400 eV": 36.52, "Cu_pv and Ag_pv at 400 eV": 118.1, "Cu_sv_GW and Ag_sv_GW at 900 eV": 164.8}, "error_in_%": {"Cu and Ag at 400 eV": -74.7, "Cu_pv and Ag_pv at 400 eV": -18.0, "Cu_sv_GW and Ag_sv_GW at 900 eV": 14.4}}, {"distance_Å": 1.1, "all_electrons_eV": 91.52, "VASP_eV": {"Cu and Ag at 400 eV": 23.62, "Cu_pv and Ag_pv at 400 eV": 73.15, "Cu_sv_GW and Ag_sv_GW at 900 eV": 96.19}, "error_in_%": {"Cu and Ag at 400 eV": -74.2, "Cu_pv and Ag_pv at 400 eV": -20.1, "Cu_sv_GW and Ag_sv_GW at 900 eV": 5.1}}, {"distance_Å": 1.2, "all_electrons_eV": 57.85, "VASP_eV": {"Cu and Ag at 400 eV": 18.2, "Cu_pv and Ag_pv at 400 eV": 48.33, "Cu_sv_GW and Ag_sv_GW at 900 eV": 58.43}, "error_in_%": {"Cu and Ag at 400 eV": -68.5, "Cu_pv and Ag_pv at 400 eV": -16.4, "Cu_sv_GW and Ag_sv_GW at 900 eV": 1.0}}, {"distance_Å": 1.3, "all_electrons_eV": 36.13, "VASP_eV": {"Cu and Ag at 400 eV": 15.1, "Cu_pv and Ag_pv at 400 eV": 32.69, "Cu_sv_GW and Ag_sv_GW at 900 eV": 36.07}, "error_in_%": {"Cu and Ag at 400 eV": -58.2, "Cu_pv and Ag_pv at 400 eV": -9.5, "Cu_sv_GW and Ag_sv_GW at 900 eV": -0.2}}, {"distance_Å": 1.4, "all_electrons_eV": 22.17, "VASP_eV": {"Cu and Ag at 400 eV": 12.2, "Cu_pv and Ag_pv at 400 eV": 21.58, "Cu_sv_GW and Ag_sv_GW at 900 eV": 22.14}, "error_in_%": {"Cu and Ag at 400 eV": -45.0, "Cu_pv and Ag_pv at 400 eV": -2.7, "Cu_sv_GW and Ag_sv_GW at 900 eV": -0.2}}, {"distance_Å": 1.5, "all_electrons_eV": 13.21, "VASP_eV": {"Cu and Ag at 400 eV": 9.07, "Cu_pv and Ag_pv at 400 eV": 13.47, "Cu_sv_GW and Ag_sv_GW at 900 eV": 13.23}, "error_in_%": {"Cu and Ag at 400 eV": -31.4, "Cu_pv and Ag_pv at 400 eV": 2.0, "Cu_sv_GW and Ag_sv_GW at 900 eV": 0.1}}, {"distance_Å": 1.6, "all_electrons_eV": 7.455, "VASP_eV": {"Cu and Ag at 400 eV": 5.984, "Cu_pv and Ag_pv at 400 eV": 7.721, "Cu_sv_GW and Ag_sv_GW at 900 eV": 7.478}, "error_in_%": {"Cu and Ag at 400 eV": -19.7, "Cu_pv and Ag_pv at 400 eV": 3.6, "Cu_sv_GW and Ag_sv_GW at 900 eV": 0.3}}, {"distance_Å": 1.8, "all_electrons_eV": 1.408, "VASP_eV": {"Cu and Ag at 400 eV": 1.328, "Cu_pv and Ag_pv at 400 eV": 1.48, "Cu_sv_GW and Ag_sv_GW at 900 eV": 1.409}}, {"distance_Å": 2.0, "all_electrons_eV": -0.968, "VASP_eV": {"Cu and Ag at 400 eV": -0.953, "Cu_pv and Ag_pv at 400 eV": -0.946, "Cu_sv_GW and Ag_sv_GW at 900 eV": -0.971}}, {"distance_Å": 2.2, "all_electrons_eV": -1.765, "VASP_eV": {"Cu and Ag at 400 eV": -1.751, "Cu_pv and Ag_pv at 400 eV": -1.75, "Cu_sv_GW and Ag_sv_GW at 900 eV": -1.767}}]}, "run_times": ["a free atom's levels in PySCF, in r²SCAN and then Hartree–Fock, to choose its frozen core, 2 runs (1 atoms): 3 to 4 s each on 16 vCPUs (AMD EPYC).", "all-electron runs of a free atom in PySCF: a search of its configurations in r²SCAN, and then LDA, PBE0, ωB97M-V, Hartree–Fock, MP2 and CCSD(T), 2 runs (1 atoms): 24 to 29 s each on 16 vCPUs (AMD EPYC).", "all-electron runs of the pair at each distance in PySCF: a search of its configurations in r²SCAN, and then LDA, PBE0, ωB97M-V, Hartree–Fock, MP2 and CCSD(T) (2 atoms): 2,679 s on 32 vCPUs (Intel Xeon).", "a search of the pair's configurations, in all-electron Hartree–Fock in PySCF (2 atoms): 1,747 s on 16 vCPUs (AMD EPYC).", "all-electron runs of a free atom in PySCF, from each high-spin filling of its s and d orbitals: r²SCAN, LDA, PBE0, ωB97M-V, Hartree–Fock, MP2 and CCSD(T), 2 runs (1 atoms): 27 to 32 s each on 16 vCPUs (AMD EPYC, Intel Xeon).", "all-electron r²SCAN single points without spin in PySCF, of the pair and its atoms (2 atoms): 205 s on 16 vCPUs (AMD EPYC)."]}